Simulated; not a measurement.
{"formula": "Ge4As2Te7", "space_group": "R-3m", "property": "electric field gradients and quadrupole couplings", "method": {"name": "r²SCAN+rVV10", "program": "dft", "known_error": "In our tests on 74 crystals, 83 quadrupole couplings of various elements lay typically 10% from the measured ones, and within 25% four times in five, though small ones can be far off."}, "notes": ["The gradients are for atoms at rest. Vzz is the tensor's principal value of largest size. A coupling is the size of eQVzz/h, for the isotope's tabulated quadrupole moment Q (Stone, IAEA, INDC(NDS)-0833, 2021). A site's number counts its element's sites in the structure's order.", "Spin–orbit coupling is left out, which can move the gradients at and beside Te. In our tests it moved some heavy elements' by next to nothing, and Bi's in Bi₂Se₃ by over half.", "The remaining notes are on the crystal's structure and ground state.", "With spin–orbit coupling a gap in r²SCAN+rVV10 is usually too narrow, so it needn't be nearer the real one than the gap without."], "caution": "The crystal's structure or ground state is in some doubt; see the notes after the results.", "values": {"sites": {"Ge1": {"Vzz_1e21_V_per_m2": 0.37, "asymmetry": 0.0, "isotope": "73Ge", "quadrupole_coupling_size_MHz": 1.74, "highest_NQR_line_MHz": 0.29}, "Ge2": {"Vzz_1e21_V_per_m2": 0.31, "asymmetry": 0.0, "isotope": "73Ge", "quadrupole_coupling_size_MHz": 1.45, "highest_NQR_line_MHz": 0.241}, "As": {"Vzz_1e21_V_per_m2": -1.24, "asymmetry": 0.0, "Vzz_axis": "along c", "isotope": "75As", "quadrupole_coupling_size_MHz": 9.34, "highest_NQR_line_MHz": 4.67}, "Te1": {"Vzz_1e21_V_per_m2": 3.06, "asymmetry": 0.0}, "Te2": {"Vzz_1e21_V_per_m2": -13.3, "asymmetry": 0.0}, "Te3": {"Vzz_1e21_V_per_m2": 5.2, "asymmetry": 0.0}, "Te4": {"Vzz_1e21_V_per_m2": 3.27, "asymmetry": 0.0}}}, "structure": {"cell": {"a": 4.141, "c": 71.065}, "sites": [["Ge", "6c", 0, 0, 0.0737], ["Ge", "6c", 0, 0, 0.3088], ["As", "6c", 0, 0, 0.4569], ["Te", "3a", 0, 0, 0], ["Te", "6c", 0, 0, 0.145], ["Te", "6c", 0, 0, 0.2358], ["Te", "6c", 0, 0, 0.3822]], "relaxed_in": "r²SCAN+rVV10", "starting_structure": "a calculated one from the Materials Project"}, "ground_state": {"method": "r²SCAN+rVV10", "program": "dft", "energy_above_hull_meV_per_atom": 38, "magnetic_order": "none"}, "notes_on_the_results": {"notes": ["By Löwdin's projections, As's p orbital along the axis of Vzz holds 1.01 electrons, and the two across it 1.00 each on average. These counts move charge from anions to cations, so they compare only between sites with like neighbours, and to about 0.03 electron. So small an imbalance says little about the gradient.", "The remaining notes are on the crystal's structure and ground state.", "In r²SCAN+rVV10, a gap as narrow as this crystal's is often half the real one, or less."]}, "run_times": {"this_property": ["r²SCAN+rVV10 single point with electric field gradients (13 atoms, 169 k-points): 26 s on 4 vCPUs (AMD EPYC).", "r²SCAN+rVV10 single point (13 atoms, 169 k-points): 33 s on 4 vCPUs (AMD EPYC).", "Together these used 3.9 vCPU-minutes."]}}